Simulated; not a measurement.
{"formula": "CaIn2Ge", "space_group": "P4/mmm", "property": "band gap", "method": {"name": "HSE06, without phonons or spin–orbit coupling", "program": "dft", "known_error": "In our tests HSE06 closed several narrow gaps, of up to 0.3 eV, and an optical one of 0.75 eV. A zero can also be false where the real crystal has a lower symmetry."}, "values": {"band_gap_eV": 0.0, "band_gap_with_spin_orbit_eV": null}, "structure": {"cell": {"a": 4.422, "c": 4.874}, "sites": [["Ca", "1a", 0, 0, 0], ["In", "2e", 0, 0.5, 0.5], ["Ge", "1c", 0.5, 0.5, 0]], "relaxed_in": "r²SCAN", "starting_structure": "a calculated one from the Alexandria database"}, "ground_state": {"method": "r²SCAN", "program": "dft", "energy_above_hull_meV_per_atom": 118, "band_gap_eV": 0.0, "magnetic_order": "none"}, "notes_on_the_results": {"notes": ["HSE06 with spin–orbit coupling wasn't run, since so plain a metal would have no gap with it either."]}, "run_times": {"this_property": ["HSE06 single point with band energies (4 atoms, 216 k-points, bands at 10 k-points): 14 s on 16 vCPUs (AMD EPYC)."]}}